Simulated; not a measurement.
{"material": "amorphous Si₆₁Al₁₅Mg₁₃B₁₁ oxynitride with 46% N", "nominal_atomic_percent": {"Al": 6.21, "B": 4.56, "Mg": 5.38, "N": 26.95, "O": 31.64, "Si": 25.26}, "how_its_cells_were_made": "The learned potential PET-MAD-S 1.6 cooled 6 melts of about 99 atoms (starting temperature 4100 to 4300 K) at 110 to 120 K/ps, with its pressure corrected to DFT's, to 45% of their starting temperature, and then to 300 K in a few ps. VASP, in r²SCAN+rVV10 without spin, then relaxed each glass's atoms and volume at 0 K. Springs kept the hot anions from pairing. So fast a quench leaves more disorder than a real glass has, and the composition may really crystallise or unmix.", "cell": "Number 4 of 6. One cell's values scatter about the glass's.", "atoms_in_the_cell": {"Al": 7, "B": 4, "Mg": 5, "N": 27, "O": 31, "Si": 25}, "structure": {"method": "A learned potential's quench, last relaxed in r²SCAN+rVV10 by our DFT code.", "cubic_cell_side_angstrom": 10.662, "positions_angstrom": {"Al": [[7.45, 6.12, 0.18], [2.26, 10.16, 7.44], [9.35, 7.72, 7.34], [2.49, 1.43, 10.06], [9.75, 5.5, 9.05], [6.31, 7.58, 8.04], [4.47, 3.49, 4.88]], "B": [[9.23, 0.09, 8.21], [1.93, 0.57, 1.4], [8.54, 9.6, 3.13], [5.66, 8.14, 0.14]], "Mg": [[6.75, 8.82, 5.32], [5.25, 0.4, 4.39], [2.18, 1.4, 4.56], [0.05, 5.08, 1.04], [8.16, 8.76, 10.09]], "N": [[8.26, 7.34, 1.35], [5.65, 0.5, 2.41], [7.4, 8.84, 3.44], [4.91, 9.41, 10.66], [7.45, 2.61, 9.71], [1.71, 8.85, 4.36], [1.44, 0.6, 6.37], [0.76, 5.09, 2.95], [10.49, 8.81, 6.34], [8.95, 4.83, 0.03], [3.7, 9.12, 2.36], [6.53, 7.54, 9.82], [2.5, 8.38, 7.03], [1.04, 0.58, 0.2], [4.52, 8.82, 5.14], [3.24, 6.83, 3.24], [9.91, 8.94, 2.96], [10.43, 4.23, 5.43], [9.2, 0.57, 6.9], [4.99, 6.73, 7.1], [10.19, 6.11, 7.06], [5.59, 7.45, 1.45], [8.88, 4.17, 7.96], [8.48, 0.37, 2.84], [1.07, 5.61, 9.76], [3.29, 0.88, 0.94], [1.53, 0.38, 2.75]], "O": [[3.01, 7.02, 0.49], [5.01, 9.11, 7.88], [6.26, 4.67, 8.29], [2.2, 3.03, 9.53], [7.35, 0.24, 0.44], [4.03, 1.8, 4.79], [1.72, 4.49, 7.36], [7.05, 2.32, 7.11], [10.35, 0.23, 4.52], [7.63, 8.06, 6.97], [10.41, 10.29, 8.74], [3.18, 0.13, 8.81], [9.19, 7.29, 9.09], [9.79, 9.25, 0.37], [8.46, 2.08, 4.92], [3.71, 5.12, 8.86], [2.99, 4.28, 4.25], [1.35, 8.6, 9.85], [6.06, 3.82, 4.16], [4.45, 4.04, 6.52], [8.06, 10.52, 8.9], [10.36, 2.59, 3.24], [1.58, 6.39, 5.35], [6.76, 0.13, 5.64], [5.63, 0.77, 9.06], [0.4, 7.14, 1.09], [7.67, 2.53, 1.66], [6.51, 4.72, 0.67], [7.79, 5.18, 5.66], [8.69, 4.56, 3.35], [6.71, 6.28, 3.55]], "Si": [[1.52, 7.1, 10.51], [10.24, 4.18, 3.74], [7.78, 1.25, 6.15], [7.1, 0.99, 9.69], [6.98, 7.51, 2.52], [0.64, 9.83, 3.43], [4.15, 8.13, 6.67], [0.8, 5.25, 6.32], [9.13, 4.82, 6.46], [9.77, 8.04, 1.55], [9.38, 1.43, 3.76], [1.29, 8.09, 5.83], [7.38, 3.48, 8.22], [10.6, 10.56, 6.17], [7.16, 0.97, 1.91], [4.45, 10.42, 1.49], [4.68, 10.13, 9.15], [7.25, 4.87, 4.12], [2.2, 4.53, 8.94], [2.21, 5.55, 3.7], [7.7, 3.64, 0.44], [3.9, 7.48, 1.79], [4.81, 5.1, 7.63], [0.38, 9.9, 10.21], [3.35, 8.5, 3.9]]}}, "density": {"method": "The volume that VASP's r²SCAN+rVV10 gave after the learned potential's quench.", "known_error": "It was 4% from the measured density (root mean square) in 45 oxide glasses and dense films.", "g_per_cm3": 2.64}, "thermal_conductivity": {"method": "Calculated by the harmonic theory of Allen and Feldman, in r²SCAN+rVV10 without spin, by our plane-wave PAW DFT code. That relaxed the cell's atoms again at its volume, to 0.003 eV/Å, and found its force constants by perturbation theory, at 500 eV and Γ. They were interpolated to 4×4×4 wavevectors, with the long-ranged forces of the Born charges. A mode's diffusivity sums its couplings to the others by the heat flux, and we gave that sum's delta function a Gaussian's standard deviation of 1.7 meV, which is four spacings of the lower half of the modes. The modes have Bose–Einstein statistics, and the structure is frozen at every temperature. Anharmonicity, the long free paths of sound waves, any electrons' heat and a film's interfaces are left out.", "known_error": "It usually reads low, and it failed its check on films. For about 55 bulk oxide glasses at room temperature, it gave a median 0.8 of the measured value, and 0.65 to 1.1 for eight in ten. About a quarter of those were measured as diffusivities, which we multiplied by our own heat capacities. For 19 oxide and nitride films the median was 0.8 too, but that range was 0.5 to 1.6, and it predicted the changes between one laboratory's films no better than assuming none. In–Zn and In–Ga–Zn oxides read 0.45 to 0.75, and no oxide of Hf or Zr could be checked. Other temperatures are nearly unchecked, and the cold values can be much lower still, as Si₃N₄'s was at 100 K.", "at_300_k_w_per_m_k": 1.12, "along_x_y_and_z_at_300_k_w_per_m_k": [1.14, 1.05, 1.16], "by_temperature_w_per_m_k": {"100 K": 0.458, "150 K": 0.706, "200 K": 0.887, "250 K": 1.02, "300 K": 1.12, "400 K": 1.25, "500 K": 1.33, "600 K": 1.38}}, "dielectric_response": {"method": "Perturbation theory in r²SCAN+rVV10 by our DFT code, on a shifted 2×2×2 mesh, with the ions' part from the harmonic modes at Γ. One soft mode can dominate that part in a cell.", "known_error": "These weren't themselves checked against measurements. In 356 oxide cells both constants were a median 2% above those of a method in VASP, whose static constant erred by about 25% against measured oxides. That one was 1.6 to 1.8 times too high for five of nine films with much La or Zr, and only 0.4 to 0.6 of the four highest measured constants, those of Nb₂O₅, SrTa₂O₆, LaLuO₃ and a bismuth borate.", "electronic_dielectric_constant": 3.03, "static_dielectric_constant": 6.68, "mean_born_charges_e": {"Al": 2.67, "B": 1.92, "Mg": 2.03, "N": -2.15, "O": -1.87, "Si": 3.18}}, "run_times": ["r²SCAN+rVV10 relaxation, perturbation theory with a field and Allen–Feldman sums in our DFT code (99 atoms): 377 s on 16 vCPUs (AMD EPYC)."]}